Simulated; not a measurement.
{"formula": "Ti4InSb", "space_group": "C2/m", "property": "electric field gradients and quadrupole couplings", "method": {"name": "r²SCAN", "program": "dft", "known_error": "In our tests on 74 crystals, none a known magnet or with a U, 83 quadrupole couplings lay typically 10% from the measured ones, but small ones can be far off, and in four salts with nearly degenerate d orbitals Fe's Mössbauer splittings were mostly 1.6 to 3 times too large."}, "notes": ["The gradients are for atoms at rest. Vzz is the tensor's principal value of largest size. A coupling is the size of eQVzz/h, for the isotope's tabulated quadrupole moment Q (Stone, IAEA, INDC(NDS)-0833, 2021). A site's number counts its element's sites in the structure's order.", "Spin–orbit coupling is left out, which can move the gradients at and beside In and Sb. In our tests it moved some heavy elements' by next to nothing, and Bi's in Bi₂Se₃ by over half.", "The gradients are those of the magnetic state, whose order, uneven filling of the orbitals or slight distortion can give a site a gradient or an asymmetry that the structure's symmetry forbids. Where it makes a site's atoms differ, the largest is given. An NQR line leaves out the hyperfine field of that order, which would split it."], "caution": "Some of these results are doubtful; see the notes after them.", "structure": {"cell": {"a": 9.786, "b": 3.629, "c": 6.589, "beta": 109.74}, "sites": [["Ti", "4i", 0.3289, 0, 0.1659], ["Ti", "4i", 0.3284, 0, 0.663], ["In", "2a", 0, 0, 0], ["Sb", "2c", 0, 0, 0.5]], "relaxed_in": "r²SCAN", "starting_structure": "a calculated one from the Alexandria database"}, "values": {"sites": {"Ti1": {"Vzz_1e21_V_per_m2": -1.79, "asymmetry": 0.66, "isotope": "49Ti", "quadrupole_coupling_size_MHz": 10.7, "highest_NQR_line_MHz": 2.19}, "Ti2": {"Vzz_1e21_V_per_m2": -1.45, "asymmetry": 0.37, "isotope": "49Ti", "quadrupole_coupling_size_MHz": 8.63, "highest_NQR_line_MHz": 1.82}, "In": {"Vzz_1e21_V_per_m2": 12.5, "asymmetry": 0.63, "isotope": "115In", "quadrupole_coupling_size_MHz": 232, "highest_NQR_line_MHz": 37.5}, "Sb": {"Vzz_1e21_V_per_m2": -7.18, "asymmetry": 0.98, "isotope": "121Sb", "quadrupole_coupling_size_MHz": 94.3, "highest_NQR_line_MHz": 25.0}}}, "ground_state": {"method": "r²SCAN", "program": "dft", "energy_above_hull_meV_per_atom": 61, "magnetic_order": "antiferromagnetic"}, "notes_on_the_results": {"notes": ["By Löwdin's projections, Sb's p orbital along the axis of Vzz holds 1.30 electrons, and the two across it 1.23 each on average. These counts move charge from anions to cations, so they compare only between sites with like neighbours, and to about 0.03 electron. In our tests an imbalance of under 0.2 electron followed the gradient poorly.", "At Ti1, Ti2 and In, a coarser mesh of k-points may change the gradient by up to a quarter, or by 0.04 × 10²¹ V/m² where it is small.", "Where the asymmetry is near 1, Vzz's sign and axis say little.", "The remaining notes are on the crystal's structure and ground state.", "DFT often gives a metal weak moments that the real one lacks, so this one's may not be real.", "In its magnetic order, a distortion strains the crystal by up to 0.7%, which is averaged out in the structure that is given."]}, "run_times": {"this_property": ["r²SCAN single point with electric field gradients, 2 runs (12 atoms, spin-polarised): 83 s (480 k-points) and 2.9 min (960 k-points) on 16 vCPUs (AMD EPYC).", "r²SCAN single point (12 atoms, 432 k-points, spin-polarised): 1.9 min on 16 vCPUs (AMD EPYC).", "Together these used 99 vCPU-minutes."]}}